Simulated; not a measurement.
{"formula": "MnHfV2O6", "space_group": "P1", "property": "magnetocrystalline anisotropy and orbital moments", "method": {"name": "r²SCAN with spin–orbit coupling, in the projected form, by second variation, without the spins' canting", "program": "dft", "known_error": "Our tests hardly cover such a crystal, and so don't give its error. r²SCAN has no unique form for spins that can tilt. On 60 random magnets with small cells, in the DFT code but with older PAW data and coarser k-meshes, the spin–orbit part in its multicollinear form, which we trust less, differed from the projected form's by a median of 21%, and had the other sign for 6."}, "notes": ["In the calculated order, spins are opposed in all of the Mn–V2 pairs at 2.99 Å and in all of the Mn–V1 pairs at 3.06 Å. An element's sites are numbered as they come in the structure. The real crystal's pattern can be another.", "The anisotropy is for 0 K, and includes the dipolar energy. We haven't tested the orbital moments against measurements.", "The remaining notes are on the crystal's structure and ground state.", "In our tests on oxides, the gap in r²SCAN with a U missed measured ones by 0.5 eV on average, and was about as often too wide as too narrow.", "r²SCAN+U can choose the wrong magnetic order, or give one to a crystal that really has none."], "caution": "Some of these results are doubtful; see the notes after them.", "structure": {"cell": {"a": 5.21, "b": 5.227, "c": 5.527, "alpha": 89.37, "beta": 117.92, "gamma": 119.78}, "sites": [["Mn", "1a", 0, 0, 0], ["Hf", "1a", 0.9949, 0.4933, 0.4792], ["V", "1a", 0.5768, 0.2874, 0.859], ["V", "1a", 0.5778, 0.7906, 0.3597], ["O", "1a", 0.0712, 0.4104, 0.1486], ["O", "1a", 0.0904, 0.18, 0.646], ["O", "1a", 0.4666, 0.8913, 0.6401], ["O", "1a", 0.495, 0.0734, 0.1541], ["O", "1a", 0.7406, 0.6648, 0.1589], ["O", "1a", 0.742, 0.5577, 0.6405]], "relaxed_in": "r²SCAN+U (U = 1.7 eV on Mn and 1 eV on V)", "starting_structure": "a calculated one from the Alexandria database"}, "values": {"anisotropy_constant_MJ_per_m3": 0.008, "anisotropy_energy_meV_per_magnetic_atom": 0.0018, "hard_axis": "[0.93 1 0.85]", "direction_is_clear_of_the_known_error": false, "spin_magnetisation_T": 0.11, "orbital_moments_μB": {"spins along [1 0.08 −0.11]": {"V1": -0.032, "V2": -0.031}, "spins along [0.23 −0.91 1]": {"V1": -0.034, "V2": -0.033}}}, "ground_state": {"method": "r²SCAN+U", "program": "dft", "energy_above_hull_meV_per_atom": 80, "magnetic_order": "ferrimagnetic"}, "notes_on_the_results": {"notes": ["These values may be far off, even in sign, since it is an insulator whose V has 2 of one spin's d orbitals, and none of the other's, over 80% full.", "Spin–orbit coupling is added to the collinear state by second variation. In r²SCAN the spin moments within atomic spheres are Mn 4.10, V1 −1.53, V2 −1.44, O4 0.04, O6 0.03 μB. This calculation leaves out the U, so its moments and gap differ from the ground state's. The magnetic atoms are taken to be those of Mn, V1 and V2. Without spin–orbit coupling, and on a rough k-mesh, the gap is about 0.6 eV.", "The easiest direction comes out as [1 0.08 −0.11]. Spins along [0.23 −0.91 1] cost 0.0018 meV per magnetic atom more, and along [0.93 1 0.85], the hardest, 0.0646. The barrier between the first two is K = 0.0080 MJ/m³, to within about 0.0070 from the k-points and their smearing. K is too near its error, so which direction is easier isn't settled.", "In meV per magnetic atom, the energy along [0.23 −0.91 1] less that along [1 0.08 −0.11] is made of +0.0009 from spin–orbit coupling in second variation and +0.0009 from the dipolar fields between the atoms (without a sample's shape). Half the change in each element's spin–orbit energy is Mn −0.0024, Hf −0.0012, V +0.0043, O +0.0003. That splits what two elements cause together equally between them, and would add up to the first part if second order were exact.", "Orbital moments are means over a site's atoms, projected on orthogonalised (Löwdin) atomic orbitals, in second variation, and positive where parallel to the atom's spin.", "The anisotropy field 2|K|/M would be 0.190 T and the hardness 0.95, but no field, magnetic hardness or energy product is given as a value, since K's sign isn't settled.", "The elements' parts nearly cancel, so second variation may be far off a self-consistent result.", "The dipolar part is summed over the spin density of the run without spin–orbit coupling. It leaves out each atom's field on itself, taking an atom to be all the points that lie nearest to it. With touching spheres as the atoms, it would be +0.0002 meV per magnetic atom, in place of +0.0009.", "In its projected form, r²SCAN sees the spin density only along the direction that is being tested, so a tilt of the spins away from that direction has no exchange field. Symmetry lets the spins cant when they lie along some of these directions. The projected form leaves out the energy of that canting, which can exceed the whole anisotropy, and reverse its sign. Second variation in the multicollinear form, which includes canting but can also give an ion a false anisotropy, above all one of spin ½, would make the whole energy along [0.23 −0.91 1] less that along [1 0.08 −0.11] +0.0104 meV per magnetic atom, in place of +0.0018, and [1 0.57 0.13] the easiest direction.", "The finest k-mesh has 1,000 points, with a smearing of 0.05 eV. The directions are compared by their free energies at that smearing. The PAW data and the cutoff, of 594 eV, are the defaults of the DFT code."]}, "run_times": {"this_property": ["r²SCAN single point, 2 runs (10 atoms, spin-polarised): 44 s (100 k-points) and 46 s (5×5×5 k-mesh) on 4 vCPUs (Intel Xeon).", "NumPy and SciPy, dipolar sum over the spin density: 6 s on 4 vCPUs (Intel Xeon).", "r²SCAN single point with force-theorem magnetic anisotropy, continued from the converged state, 2 runs (10 atoms, 5×5×5 k-mesh, 10×10×10 k-mesh for the non-self-consistent bands, spin-polarised): 7.0 to 9.7 min each on 4 vCPUs (Intel Xeon).", "Together these used 73 vCPU-minutes."]}}